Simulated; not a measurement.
{"formula": "AgSc2InTe4", "space_group": "Cmcm", "property": "electric field gradients and quadrupole couplings", "method": {"name": "r²SCAN+rVV10", "program": "dft", "known_error": "In our tests on 74 crystals, 83 quadrupole couplings of various elements lay typically 10% from the measured ones, and within 25% four times in five, though small ones can be far off."}, "notes": ["The gradients are for atoms at rest. Vzz is the tensor's principal value of largest size. A coupling is the size of eQVzz/h, for the isotope's tabulated quadrupole moment Q (Stone, IAEA, INDC(NDS)-0833, 2021). A site's number counts its element's sites in the structure's order.", "Spin–orbit coupling is left out, which can move the gradients at and beside In and Te. In our tests it moved some heavy elements' by next to nothing, and Bi's in Bi₂Se₃ by over half.", "The remaining notes are on the crystal's structure and ground state.", "r²SCAN+rVV10 puts Cu's and Ag's filled d levels too high, so such a compound's gap is typically 0.6 to 1.1 eV too narrow, and can close."], "caution": "Some of these results are doubtful; see the notes after them.", "values": {"sites": {"Ag": {"Vzz_1e21_V_per_m2": 2.78, "asymmetry": 0.53}, "Sc": {"Vzz_1e21_V_per_m2": 0.83, "asymmetry": 0.11, "isotope": "45Sc", "quadrupole_coupling_size_MHz": 4.39, "highest_NQR_line_MHz": 0.94}, "In": {"Vzz_1e21_V_per_m2": -3.15, "asymmetry": 0.83, "Vzz_axis": "along a", "isotope": "115In", "quadrupole_coupling_size_MHz": 58.8, "highest_NQR_line_MHz": 9.23}, "Te1": {"Vzz_1e21_V_per_m2": -12.3, "asymmetry": 0.27}, "Te2": {"Vzz_1e21_V_per_m2": -11.8, "asymmetry": 0.41}, "Te3": {"Vzz_1e21_V_per_m2": 10.8, "asymmetry": 0.03}}}, "structure": {"cell": {"a": 4.21, "b": 14.25, "c": 15.12}, "sites": [["Ag", "4c", 0, 0.1597, 0.25], ["Sc", "8f", 0, 0.3729, 0.5724], ["In", "4c", 0, 0.8654, 0.25], ["Te", "4a", 0, 0, 0], ["Te", "4c", 0, 0.538, 0.25], ["Te", "8f", 0, 0.2687, 0.1015]], "relaxed_in": "r²SCAN+rVV10", "starting_structure": "a calculated one from the Alexandria database"}, "ground_state": {"method": "r²SCAN+rVV10", "program": "dft", "energy_above_hull_meV_per_atom": 112, "magnetic_order": "none"}, "notes_on_the_results": {"notes": ["By Löwdin's projections, In's p orbital along the axis of Vzz holds 0.43 electrons, and the two across it 0.40 each on average. These counts move charge from anions to cations, so they compare only between sites with like neighbours, and to about 0.03 electron. In our tests an imbalance of under 0.2 electron followed the gradient poorly.", "At Ag, Sc, Te1, Te2 and Te3, a coarser mesh of k-points may change the gradient by up to a quarter, or by 0.04 × 10²¹ V/m² where it is small.", "Where the asymmetry is near 1, Vzz's sign and axis say little."]}, "run_times": {"this_property": ["r²SCAN+rVV10 single point with electric field gradients, 2 runs (16 atoms): 23 s (192 k-points) and 31 s (450 k-points) on 16 vCPUs (AMD EPYC).", "r²SCAN+rVV10 single point (16 atoms, 192 k-points): 32 s on 16 vCPUs (AMD EPYC).", "Together these used 23 vCPU-minutes."]}}